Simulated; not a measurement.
{"formula": "ZnMn2F6", "space_group": "P4_2/mnm", "property": "band gap and magnetic moments under pressure", "method": {"name": "r²SCAN+U (U = 1.7 eV on Mn), from cells of slightly less and more volume with the shape and atoms relaxed, at 0 K", "program": "dft", "known_error": "In our tests of r²SCAN on nine mostly stiff crystals without moments, the gap's dE/d ln V was on average 1.0 eV from the measured one and its dE/dP 7 meV per GPa, though a soft crystal's error per GPa can be many times that, and those tests say nothing of a magnet's slopes."}, "notes": ["The remaining notes are on the crystal's structure and ground state.", "In our tests on five chlorides and bromides, the gap in r²SCAN with a U was up to 1.5 eV too narrow. We have tested no fluoride, whose gap may be several eV too narrow.", "r²SCAN+U can choose the wrong magnetic order, or give one to a crystal that really has none."], "structure": {"cell": {"a": 4.827, "c": 9.751}, "sites": [["Zn", "2a", 0, 0, 0], ["Mn", "4e", 0, 0, 0.3337], ["F", "4f", 0.2968, 0.2968, 0], ["F", "8j", 0.3077, 0.3077, 0.3392]], "relaxed_in": "r²SCAN+U (U = 1.7 eV on Mn)", "starting_structure": "a calculated one from the Alexandria database"}, "values": {"gap_slope_with_pressure_meV_per_GPa": -13.9, "gap_slope_with_log_volume_eV": 1.4, "least_direct_gap_slope_with_log_volume_eV": 1.23, "log_moment_slope_with_log_volume": 0.06, "hydrostatic_bulk_modulus_GPa": 101}, "ground_state": {"method": "r²SCAN+U", "program": "dft", "energy_above_hull_meV_per_atom": 3, "band_gap_eV": 3.36, "magnetic_order": "antiferromagnetic"}, "notes_on_the_results": {"notes": ["With 2% less and more volume (steps of 0.02 in ln V), and the shape and atoms relaxed, in the same magnetic order, the pressure changes by +2.11 and −1.92 GPa, which is a bulk modulus of 101 GPa. Each 1% of volume changes a by 0.41% and c by 0.18%.", "The r²SCAN+U gap changes by −27 meV when squeezed and by +29 meV when stretched, so dE/d ln V is 1.40 eV and dE/dP is −13.9 meV per GPa.", "The least direct gap changes by −23 meV when squeezed and by +26 meV when stretched, so its dE/d ln V is 1.23 eV and its dE/dP is −12.2 meV per GPa.", "The integral of the spin density's size, which is 1.08 μB per atom, changes by −0.12% when squeezed and by +0.11% when stretched, so d ln m/d ln V is 0.06."]}, "run_times": {"this_property": ["r²SCAN+U relaxation in a fixed cell, 5 runs (18 atoms, 192 k-points, spin-polarised): from 19 s (1 step) to 35 s (4 steps) on 16 vCPUs (AMD EPYC), summing to 2.5 min.", "r²SCAN+U single point with band energies, 3 runs (18 atoms, 192 k-points, bands at 23 k-points, spin-polarised): 20 to 21 s each on 16 vCPUs (AMD EPYC), summing to 62 s.", "Together these used 56 vCPU-minutes."]}}